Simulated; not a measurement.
{"formula": "Sr4Pd5PtP6", "space_group": "Immm", "property": "plasma frequency and Fermi velocity", "method": {"name": "r²SCAN", "program": "The DFT code and BoltzTraP2 26.3.1", "known_error": "In our tests on 28 metals, its plasma frequencies missed the measured ones by 13% in the median and were mostly too high, most of all in the magnets Fe and FeSn, at 1.7 and 2.6 times the measured."}, "notes": ["BoltzTraP2 interpolated the bands from 2403 irreducible k-points. The sums over the Fermi surface are at 300 K, without spin–orbit coupling. The plasma frequency is Drude's, unscreened. All electrons are taken to have one mean free path λ, which isn't calculated. Correlations that make electrons heavier are left out."], "structure": {"cell": {"a": 4.232, "b": 4.191, "c": 34.386}, "sites": [["Sr", "4i", 0, 0, 0.3225], ["Sr", "4j", 0.5, 0, 0.4273], ["Pd", "2a", 0, 0, 0], ["Pd", "4j", 0.5, 0, 0.1098], ["Pd", "4j", 0.5, 0, 0.2495], ["Pt", "2c", 0.5, 0.5, 0], ["P", "4i", 0, 0, 0.1456], ["P", "4i", 0, 0, 0.2113], ["P", "4j", 0.5, 0, 0.0401]], "relaxed_in": "r²SCAN", "starting_structure": "a calculated one, made by putting other elements into a structure from the Materials Project or the Crystallography Open Database and relaxing it with the learned potential PET-OMat"}, "values": {"plasma_frequency_eV": 2.98, "rms_fermi_velocity_1e5_m_per_s": 4.45, "resistivity_times_mean_free_path_1e-16_ohm_m2": 28.0, "lowest_plasma_frequency_eV": 1.84, "highest_plasma_frequency_eV": 3.45, "resistivity_times_mean_free_path_along_best_axis_1e-16_ohm_m2": 21.0, "resistivity_times_mean_free_path_along_worst_axis_1e-16_ohm_m2": 74.7}, "ground_state": {"method": "r²SCAN", "program": "dft", "energy_above_hull_meV_per_atom": 24, "magnetic_order": "none"}, "notes_on_the_results": {"notes": ["The plasma frequency is 3.45 eV along a, 3.37 along b and 1.84 along c, with a root mean square of 2.98. On their own k-mesh, these sums have 0.33 states per eV and atom at the Fermi level.", "The resistivity times λ is 21.0 × 10⁻¹⁶ Ω m² along a, 21.7 along b and 74.7 along c, with a harmonic mean of 28.0."]}, "run_times": {"this_property": ["r²SCAN single point with band energies, 11 runs (16 atoms, 160 k-points): from 16 s (bands at 57 k-points) to 54 s (bands at 972 k-points) on 16 vCPUs (AMD EPYC), summing to 7.0 min.", "BoltzTraP2, band interpolation and Boltzmann transport, 5 runs (16 atoms, 7 bands): from 4 s (57 irreducible k-points) to 46 s (2,403 irreducible k-points) on 4 vCPUs (AMD EPYC), summing to 68 s.", "Together these used 1.9 vCPU-hours."]}}